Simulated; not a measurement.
{"material": "amorphous Si₉₂Ba₈ oxynitride with 66% N", "family": "silicate glasses and oxynitrides", "design": {"base": "Si", "second": "Ba", "second_percent": 8, "third": null, "third_percent": 0, "fourth": null, "fourth_percent": 0, "nitrogen": 66}, "nominal_atomic_percent": {"Ba": 3.27, "N": 38.99, "O": 20.09, "Si": 37.65}, "method": "One cell of this glass, which learned potentials quenched from the melt and DFT then relaxed. One cell's values scatter about the glass's. Springs kept the hot anions from pairing. So fast a quench leaves more disorder than a real glass has, and the composition may really crystallise or unmix. VASP then calculated the cells in r²SCAN+rVV10 at one k-point, without spin. A cell counts as relaxed if no force is over 0.15 eV/Å. A learned potential proposes how the ions follow a strain or a field, and directions in which it slides are pinned. That can leave one cell's modulus a fifth too high. The moduli are Voigt's averages, an upper bound. Neighbours are counted within 1.32 times the cation's usual distance to its three nearest anions, and their means are over the cations. The mean bond length averages each kind of bond's median. The formation energy is from the elements' crystals and molecules, whose runs had their own cutoff and k-meshes, with no correction. The electrons' responses are plain r²SCAN's. The spectrum is of independent electrons on a finer mesh, with the empty bands raised by HSE06's shift. Tauc's line is fitted where α is 30,000 to 200,000 per cm, and no gap is given where it ends well below the cells' lowest transitions. The index is at 633 nm, from ε∞ in a finite field, with that spectrum's dispersion.", "check_against_measurements": {"summary": "Against measurements on dense films and bulk glasses of oxides and oxynitrides, this method's mean error, and its root-mean-square error in a change, were: density 1% low and 5% (45 cases); Young's modulus 18% low and 21% (29 cases); index 1% high and 3% (34 cases); dielectric constant κ 3% low and 37% (76 cases); Tauc gap 13% low and 23% (31 cases, and 1 with no value). Over amorphous materials of all sorts, they were 1% high and 2% for 50 bond lengths, and 1% high and 13% for 53 coordination numbers. No formation energy or thermal conductivity was compared.", "properties": {"density": {"bar": "met", "least_change_taken_as_resolved": "12%"}, "Young's modulus": {"bar": "missed, with an error in a change of 21% (23% among films), against a bar of 11% and 64% for predicting no change", "least_change_taken_as_resolved": "26%"}, "refractive index": {"bar": "missed, with an error in a change of 4.1% among films, against a bar of 3.5% and 19% for predicting no change", "least_change_taken_as_resolved": "7%"}, "dielectric constant κ": {"bar": "missed, with an error in a change of 37% (45% among films), against a bar of 15% and 90% for predicting no change", "least_change_taken_as_resolved": "45%"}, "Tauc gap": {"bar": "missed, with an error in a change of 23%, against a bar of 9% and 39% for predicting no change", "least_change_taken_as_resolved": "26%"}, "mean bond length": {"bar": "missed, with an error in a change of 2.7% among films, against a bar of 2% and 22% for predicting no change", "least_change_taken_as_resolved": "4%"}, "mean coordination number": {"bar": "missed, with an error in a change of 13% (15% among films), against a bar of 10% and 69% for predicting no change", "least_change_taken_as_resolved": "17%"}}}, "atoms_in_the_cell": {"Ba": 3, "N": 38, "O": 20, "Si": 37}, "density_g_per_cm3": 3.348, "youngs_modulus_gpa": 187.225, "mean_coordination": 4.6, "mean_bond_length_angstrom": 1.956, "formation_energy_ev_per_atom": -1.681, "bulk_modulus_gpa": 125.593, "shear_modulus_gpa": 74.797, "failures": [], "structure_from_the_learned_potential": {"cubic_cell_side_angstrom": 10.468, "positions_angstrom": {"Ba": [[1.027, 4.729, 2.27], [5.033, 1.554, 9.888], [8.63, 0.127, 2.94]], "N": [[9.967, 7.573, 2.877], [3.683, 5.186, 6.593], [7.766, 0.15, 8.946], [0.555, 10.041, 4.374], [10.085, 4.144, 7.37], [1.025, 9.771, 1.566], [1.233, 1.973, 6.084], [1.029, 5.737, 5.366], [6.374, 4.235, 6.823], [6.292, 9.558, 0.961], [6.9, 8.235, 9.21], [7.938, 6.531, 0.959], [0.369, 6.735, 7.993], [8.841, 6.153, 5.925], [3.758, 6.956, 4.968], [9.108, 8.952, 0.399], [5.371, 6.598, 0.111], [7.259, 9.737, 6.367], [7.703, 8.048, 4.02], [2.011, 1.716, 3.179], [2.49, 0.671, 8.514], [3.92, 0.692, 1.94], [2.152, 8.278, 3.678], [7.501, 5.633, 8.631], [1.395, 8.77, 9.233], [9.489, 2.879, 2.379], [4.684, 9.843, 7.688], [6.291, 6.933, 6.16], [9.432, 3.062, 9.918], [1.452, 2.842, 8.679], [4.836, 2.928, 3.667], [4.606, 8.497, 2.396], [10.328, 0.612, 9.731], [4.491, 7.142, 8.051], [4.16, 9.003, 9.953], [9.107, 1.522, 7.369], [4.914, 4.389, 8.949], [8.405, 5.203, 3.389]], "O": [[2.865, 0.077, 5.231], [3.553, 3.61, 1.744], [3.031, 4.514, 4.065], [7.342, 3.953, 1.11], [3.503, 6.142, 2.401], [0.59, 5.011, 9.94], [7.436, 2.572, 4.143], [6.12, 0.524, 3.348], [5.614, 1.331, 5.759], [9.71, 9.233, 7.356], [7.995, 1.431, 0.59], [0.367, 7.09, 0.506], [5.793, 5.278, 2.702], [1.746, 8.625, 6.604], [3.85, 2.585, 7.16], [5.299, 9.151, 5.107], [2.006, 1.612, 0.547], [9.68, 3.173, 5.003], [7.111, 2.68, 8.984], [2.719, 6.199, 9.795]], "Si": [[5.049, 8.215, 0.755], [8.491, 10.354, 7.388], [4.269, 5.985, 9.356], [3.639, 2.251, 2.733], [2.653, 5.555, 5.27], [1.114, 6.529, 9.566], [1.305, 1.417, 9.563], [1.579, 1.029, 4.687], [5.254, 10.101, 2.296], [7.563, 9.499, 10.193], [1.951, 9.182, 5.109], [0.096, 3.844, 8.972], [0.711, 8.824, 3.021], [7.028, 6.668, 9.917], [10.391, 5.674, 6.607], [6.779, 8.379, 5.332], [0.561, 8.395, 7.722], [7.348, 5.767, 6.79], [0.211, 9.603, 10.429], [7.288, 5.285, 2.055], [3.618, 7.474, 3.347], [3.054, 9.573, 8.763], [5.979, 1.924, 4.292], [9.378, 7.451, 1.226], [6.656, 4.141, 8.553], [2.138, 0.607, 1.812], [8.741, 3.496, 3.74], [4.614, 6.661, 6.402], [8.628, 2.899, 0.957], [5.59, 10.269, 6.287], [8.736, 6.753, 4.189], [5.294, 8.538, 8.617], [8.656, 1.616, 9.257], [4.651, 4.019, 7.22], [4.274, 4.649, 2.902], [10.061, 2.641, 6.489], [2.326, 2.048, 7.424]]}}, "structure_relaxed_by_dft": {"cubic_cell_side_angstrom": 10.454, "positions_angstrom": {"Ba": [[1.018, 4.74, 2.257], [5.0, 1.603, 9.931], [8.621, 0.123, 2.922]], "N": [[9.958, 7.568, 2.89], [3.658, 5.164, 6.592], [7.766, 0.14, 8.923], [0.571, 10.035, 4.388], [10.072, 4.144, 7.356], [1.017, 9.755, 1.578], [1.232, 1.986, 6.086], [1.016, 5.74, 5.338], [6.351, 4.242, 6.808], [6.278, 9.544, 0.96], [6.893, 8.221, 9.198], [7.931, 6.525, 0.966], [0.38, 6.732, 7.97], [8.832, 6.158, 5.914], [3.767, 6.918, 4.955], [9.088, 8.946, 0.409], [5.373, 6.579, 0.11], [7.253, 9.719, 6.341], [7.686, 8.032, 3.999], [1.983, 1.731, 3.173], [2.478, 0.662, 8.498], [3.903, 0.672, 1.975], [2.166, 8.273, 3.682], [7.496, 5.619, 8.614], [1.393, 8.746, 9.229], [9.471, 2.863, 2.365], [4.681, 9.828, 7.682], [6.281, 6.922, 6.146], [9.404, 3.058, 9.897], [1.452, 2.847, 8.678], [4.827, 2.928, 3.665], [4.614, 8.472, 2.399], [10.311, 0.613, 9.726], [4.497, 7.108, 8.044], [4.145, 8.972, 9.932], [9.088, 1.52, 7.342], [4.906, 4.365, 8.942], [8.412, 5.197, 3.376]], "O": [[2.882, 0.113, 5.227], [3.563, 3.595, 1.727], [3.014, 4.502, 4.047], [7.312, 3.948, 1.113], [3.49, 6.132, 2.386], [0.564, 5.025, 9.926], [7.436, 2.571, 4.151], [6.122, 0.539, 3.335], [5.616, 1.329, 5.752], [9.715, 9.223, 7.322], [7.945, 1.433, 0.585], [0.371, 7.097, 0.516], [5.789, 5.276, 2.723], [1.792, 8.642, 6.617], [3.849, 2.563, 7.16], [5.284, 9.142, 5.089], [2.026, 1.593, 0.54], [9.688, 3.161, 4.979], [7.098, 2.663, 8.946], [2.715, 6.182, 9.801]], "Si": [[5.036, 8.192, 0.75], [8.482, 10.334, 7.364], [4.265, 5.961, 9.353], [3.624, 2.248, 2.745], [2.645, 5.538, 5.26], [1.115, 6.54, 9.554], [1.298, 1.418, 9.552], [1.571, 1.048, 4.687], [5.249, 10.079, 2.303], [7.548, 9.49, 10.179], [1.982, 9.189, 5.109], [0.089, 3.845, 8.961], [0.718, 8.811, 3.037], [7.028, 6.656, 9.902], [10.377, 5.672, 6.594], [6.766, 8.361, 5.314], [0.577, 8.39, 7.708], [7.343, 5.764, 6.774], [0.206, 9.59, 10.423], [7.278, 5.288, 2.058], [3.622, 7.459, 3.347], [3.043, 9.556, 8.749], [5.977, 1.929, 4.289], [9.366, 7.448, 1.235], [6.644, 4.132, 8.531], [2.126, 0.603, 1.821], [8.734, 3.491, 3.729], [4.609, 6.636, 6.398], [8.603, 2.893, 0.948], [5.581, 10.253, 6.28], [8.735, 6.748, 4.182], [5.291, 8.516, 8.597], [8.618, 1.624, 9.225], [4.637, 4.001, 7.208], [4.267, 4.643, 2.892], [10.05, 2.647, 6.478], [2.322, 2.038, 7.425]]}}, "run_times": ["melt and quench on the learned potential PET-MAD-S 1.6 (with VASP's single points, to correct its pressure), 6 runs (98 to 102 atoms): 5,511 to 6,148 s each on 4 vCPUs (AMD EPYC).", "r²SCAN+rVV10 relaxation in VASP, 6 runs (98 to 102 atoms): 179 to 630 s each on 16 vCPUs (AMD EPYC, Intel Xeon).", "r²SCAN response to a field in VASP, 4 runs (98 to 102 atoms): 808 to 1,533 s each on 16 vCPUs (AMD EPYC, Intel Xeon).", "r²SCAN+rVV10 force constants in VASP, 4 runs (98 to 102 atoms): 393 to 874 s each on 16 vCPUs (AMD EPYC).", "r²SCAN+rVV10 elastic constants in VASP, with no result: 654 s on 16 vCPUs (Intel Xeon).", "HSE06 levels in VASP, 4 runs (98 to 102 atoms): 95 to 146 s each on 16 vCPUs (AMD EPYC, Intel Xeon).", "r²SCAN optical spectrum in VASP, 4 runs (98 to 102 atoms): 429 to 741 s each on 16 vCPUs (AMD EPYC, Intel Xeon).", "r²SCAN+rVV10 elastic constants in VASP, 5 runs (98 to 102 atoms): 693 to 1,028 s each on 16 vCPUs (AMD EPYC, Intel Xeon)."]}